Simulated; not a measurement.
{"property": "core-level binding energies and their shifts (XPS)", "surface": "amorphous SiO₂ with 2.1 OSiMe₃ and 2.1 OH per nm²", "species": "MeCHO (acetaldehyde), after a reaction on the surface. It has become C3H7O (with CH3 from the slab, bonded to the surface's Si). Within the slab 1 Si–C bond opened.", "structure_from": "r²SCAN+rVV10 in our DFT code relaxed it, after a search with a learned potential. That search was for the whole adsorbate and met this product on the way, so other products may lie lower, and the barrier to it wasn't calculated. In that functional it lies at -1.87 eV from the clean slab and the free adsorbate.", "series": ["Core levels of the products of the adsorption of aldehydes and ketones on amorphous SiO₂ with 2.1 OSiMe₃ and 2.1 OH per nm², changing the groups on the carbonyl", "Core levels of the products of the adsorption of MeCHO on amorphous SiO₂, changing how the surface is ended"], "slab": "The slab was cut from a glass that the learned potential PET-MAD-S 1.6 quenched from the melt, and that r²SCAN+rVV10 relaxed to zero stress. Its lower part is held, and the cut bonds there are capped with H or OH. That potential chose which silanols to condense, and annealed the top, and r²SCAN+rVV10 then chose among several forms. SiMe₃ took the place of H in half of the silanols. Here its cell has 61 O, 32 Si, 40 H and 11 C in all, on 1.45 nm², which makes 0.69 of the added species per nm². This is one patch of 1.5 nm² of one glass, whose sites differ from each other and from other patches'. It has strained small rings, and hollows about 5 Å deep. The clean face is metastable, as a rearranged form of a slab of 137 atoms lies about 0.1 eV lower in r²SCAN+rVV10.", "definition": "A binding energy is the energy that takes one electron out of that atom's core shell, with the other electrons relaxed and the nuclei held, as in the main line of an X-ray photoelectron spectrum (XPS). It counts from the clean face's vacuum level, with the substrate's own lines held where they are on the clean face, as spectra are aligned in practice. A measured spectrum counts from the sample's Fermi level, and so lies several eV lower, so it's the distances between the lines here, the substrate's included, that compare with one. A shift is this line less the other, so that a positive one is a higher binding energy. Its initial-state part is the change in the depth of the shell's Kohn–Sham level without a hole, and its final-state part is the rest, which is negative where the hole is better screened. Satellites, multiplets and vibrations are left out.", "method": "Plane-wave PAW DFT in VASP 6.6.1, in r²SCAN, HSE06 and PBEsol, all on that one structure, with a cutoff of 450 eV, real-space projectors, Gaussian smearing of 0.05 eV, the Γ point, and the Coulomb kernel cut off across the vacuum. The PAW files are O, Si_GW, H and C. Each energy is the difference of two self-consistent total energies, with and without the hole (ΔSCF). The hole is spherical and has no spin, and the rest of the core is frozen. The runs have no spin. The electron leaves the slab. Our own classical correction turns the thin slab, with a hole in every cell, into a thick solid with one hole. It treats the hole as a charge in a layered dielectric (after Komsa and Pasquarello, Phys. Rev. Lett. 110, 095505, 2013), whose permittivity is the slab's own answer to a field in r²SCAN. With a hole the bands' fillings are held, with few or no empty bands, so VASP's warnings of too few bands and of their order are expected. The energy is minimised until a step gains under 3 meV, or for at most 16 steps (twice, if those still gain over 30), in PBEsol from the ground state's orbitals, and then in each other functional from the last one's. That aims at the state which grows out of the ground state, though where the hole pulls an empty level down, electrons can drift into it. Charges are Bader's, from critic2, and count the hole's own. They're only a rough guide to a shift, since a hole makes its atom's basin swell, and the border between two atoms of one element moves easily. So a species' gain of Bader electrons overstates what the hole draws from the slab, most of all where its atom is bonded to the surface. A bond here is a distance within about 0.4 Å of the sum of two covalent radii.", "scale": "The calculation gives only differences, so each functional is made to match one measured line of each element, which no shift depends on: O 1s at 539.9 eV in H2O gas (as given by Ozaki et al., 2016); C 1s at 290.84 eV in CH4 gas (as given by Wang and Chong, 2025); Si 2p3/2 at 107.1 eV in SiH4 gas (our estimate from the 107.3 eV that Ozaki et al., 2016 give for Si 2p, which we take for the doublet's centre).", "known_errors": "Our lab check was on OH, water and small molecules on oxides, half of them on TiO₂. r²SCAN missed 14 measured shifts between two lines of one element in one sample by 0.30 eV on average, or 11% of their mean size (HSE06 by 0.31 eV and PBEsol by 0.29 eV), and by 1.1 at most, and had the right sign in 14 of the 14 of 0.2 eV or more. It missed 4 distances between lines of unlike elements by 0.34 eV on average, or 0.16% (HSE06 by 0.26 eV and PBEsol by 0.53 eV), and by 0.5 at most. That met our own marks. It had no case like this one, with such a species on this sort of substrate, so these values' errors may be larger. On the molecules by which we chose the PAW files, r²SCAN's shifts differed on average from those of all-electron PySCF, whose whole core relaxes, by 0.03 eV for O (2%; 8 molecules; 0.05 eV in the final-state part alone), 0.05 eV for C (1%; 10 molecules; 0.03 eV in the final-state part alone) and 0.18 eV for Si (7%; 6 molecules; 0.11 eV in the final-state part alone). In tests on a few insulators and semiconductors, a line moved by 0.03 eV on average and 0.16 at most with the holes twice as far apart, at the same coverage (21 holes, in PBEsol); by 0.03 eV on average and 0.10 at most with a thicker slab (9 holes, in PBEsol); by 0.01 eV on average and 0.08 at most with a finer k-mesh (15 holes, in PBEsol); by 0.03 eV on average and 0.13 at most with a cutoff of 600 eV and exact projectors (9 holes, in r²SCAN). Between our thin slabs of one compound, the distance of the substrate's own lines from each other varies by up to about 0.4 eV (0.7 in SrTiO₃). No shift of a surface species from a free molecule was checked against measurements, and such a one also has the error of the face's vacuum level. The lines are for this coverage, and include the field of the species in the other cells. In three PBEsol tests outside metals, a quarter of the coverage moved a line by 0.14 to 0.37 eV, or 14 to 27% of the species' change to the vacuum level. A line also depends on its structure: bonds 0.02 Å shorter moved one molecule's Hf 4f by 0.22 eV.", "substrate": {"about": "Its own lines are of a hole on one atom near the clean slab's middle, which is only 7 Å under its outermost atoms, moved by their initial-state shifts to the mean of that element's atoms there.", "binding_energy_eV": {"Si 2p3/2": {"r²SCAN": 108.38, "HSE06": 108.42, "PBEsol": 108.13}, "O 1s": {"r²SCAN": 537.58, "HSE06": 537.54, "PBEsol": 537.54}}, "standard_deviation_of_those_atoms'_levels_in_r²SCAN_eV": {"Si": 0.18, "O": 0.16}, "electronic_permittivity_in_the_slab's_middle_in_r²SCAN": 2.3, "change_of_the_vacuum_level_from_the_clean_face's_in_r²SCAN_eV": 0.07}, "lines": [{"line": "O 1s", "atom": "O1", "which_is": "O in C2H4O, bonded to C, and to Si of the surface", "atoms_like_it_with_itself": 1, "bond_lengths_ang": {"C": [1.44], "surface Si": [1.64]}, "height_over_the_clean_face's_outermost_heavy_atom_ang": -0.4, "binding_energy_eV": {"r²SCAN": 536.57, "HSE06": 536.54, "PBEsol": 536.64}, "shifts": [{"from": "the substrate's own line", "eV": {"r²SCAN": -1.01, "HSE06": -1.0, "PBEsol": -0.91}, "initial-state_part_in_r²SCAN_eV": -0.99, "final-state_part_in_r²SCAN_eV": -0.02}, {"from": "free MeCHO's O bonded to C", "eV": {"r²SCAN": -1.88, "HSE06": -1.91, "PBEsol": -1.93}, "initial-state_part_in_r²SCAN_eV": -0.59, "final-state_part_in_r²SCAN_eV": -1.29}], "in_r²SCAN": {"bader_charge_without_and_with_the_hole_e": [-1.4, -0.8], "species'_gain_of_bader_electrons_with_the_hole": 0.33, "correction_for_the_hole's_images_already_included_eV": 2.54}}, {"line": "C 1s", "atom": "C2", "which_is": "C in C2H4O, bonded to H, O and C, and to C of the surface", "atoms_like_it_with_itself": 1, "bond_lengths_ang": {"H": [1.1], "O": [1.44], "C": [1.52], "surface C": [1.52]}, "height_over_the_clean_face's_outermost_heavy_atom_ang": 0.5, "binding_energy_eV": {"r²SCAN": 291.32, "HSE06": 291.37, "PBEsol": 291.3}, "shifts": [{"from": "free MeCHO's C bonded to H, O and C", "eV": {"r²SCAN": -2.75, "HSE06": -2.8, "PBEsol": -2.72}, "initial-state_part_in_r²SCAN_eV": -1.23, "final-state_part_in_r²SCAN_eV": -1.52}], "in_r²SCAN": {"bader_charge_without_and_with_the_hole_e": [0.53, -0.56], "species'_gain_of_bader_electrons_with_the_hole": 0.62, "correction_for_the_hole's_images_already_included_eV": 2.62}}, {"line": "C 1s", "atom": "C3", "which_is": "C in C2H4O, bonded to 3 H and C", "atoms_like_it_with_itself": 1, "bond_lengths_ang": {"H": [1.09, 1.09, 1.09], "C": [1.52]}, "height_over_the_clean_face's_outermost_heavy_atom_ang": 1.9, "binding_energy_eV": {"r²SCAN": 289.77, "HSE06": 289.78, "PBEsol": 289.74}, "shifts": [{"from": "free MeCHO's C bonded to 3 H and C", "eV": {"r²SCAN": -1.71, "HSE06": -1.72, "PBEsol": -1.74}, "initial-state_part_in_r²SCAN_eV": -0.86, "final-state_part_in_r²SCAN_eV": -0.85}], "in_r²SCAN": {"bader_charge_without_and_with_the_hole_e": [0.05, -1.1], "species'_gain_of_bader_electrons_with_the_hole": 0.23, "correction_for_the_hole's_images_already_included_eV": 2.75}}, {"line": "Si 2p3/2", "atom": "Si4", "which_is": "surface Si bonded to O and 2 C, and to O of the species", "atoms_like_it_with_itself": 1, "bond_lengths_ang": {"O": [1.65], "C": [1.84, 1.86], "species O": [1.64]}, "height_over_the_clean_face's_outermost_heavy_atom_ang": -1.8, "binding_energy_eV": {"r²SCAN": 106.18, "HSE06": 106.2, "PBEsol": 106.05}, "shifts": [{"from": "the substrate's own line", "eV": {"r²SCAN": -2.21, "HSE06": -2.22, "PBEsol": -2.07}, "initial-state_part_in_r²SCAN_eV": -1.96, "final-state_part_in_r²SCAN_eV": -0.25}], "in_r²SCAN": {"bader_charge_without_and_with_the_hole_e": [3.01, 2.6], "correction_for_the_hole's_images_already_included_eV": 2.44}}, {"line": "C 1s", "atom": "C5", "which_is": "surface C bonded to 3 H, and to C of the species", "atoms_like_it_with_itself": 1, "bond_lengths_ang": {"H": [1.09, 1.09, 1.09], "species C": [1.52]}, "height_over_the_clean_face's_outermost_heavy_atom_ang": 0.2, "binding_energy_eV": {"r²SCAN": 289.36, "HSE06": 289.37, "PBEsol": 289.33}, "in_r²SCAN": {"bader_charge_without_and_with_the_hole_e": [0.1, -1.12], "correction_for_the_hole's_images_already_included_eV": 2.6}}], "agreement_of_the_functionals": {"shifts_whose_sign_they_agree_on": 5, "shifts_whose_sign_they_disagree_on": 0, "their_mean_span": "0.08 eV, or 4% of the shifts' mean size"}, "clean_face's_top_atoms'_binding_energies_in_r²SCAN_eV": ["C bonded to 3 H and Si, 0.3 Å deep: 289.12", "Si bonded to O and 3 C, 1.4 Å deep: 105.89", "O bonded to H and Si, 3.2 Å deep: 537.10", "O bonded to H and Si, 3.8 Å deep: 538.13", "O bonded to 2 Si, 4.9 Å deep: 537.47", "Si bonded to 4 O, 3.9 Å deep: 107.62", "Si bonded to 4 O, 4.1 Å deep: 108.18"], "structure": {"about": "In Å, with z along the outward normal. The atoms with lines are numbered, and the rest of the species and the slab's nearest atoms follow.", "cell_ang": [[12.048, 0.0, 0.0], [-0.184, 12.041, 0.0], [0.0, 0.0, 26.0]], "atoms": ["O1 0.00 0.00 0.00", "C2 -0.74 0.89 0.86", "C3 -0.34 0.58 2.29", "Si4 0.73 0.52 -1.37", "C5 -2.22 0.70 0.61", "H -0.58 -0.45 2.53", "H -0.87 1.23 2.99", "H 0.74 0.73 2.43", "H -0.46 1.93 0.62", "H -2.80 1.40 1.22", "H -2.46 0.87 -0.44", "H -2.52 -0.32 0.87", "O -0.42 1.19 -2.34", "C 1.43 -0.96 -2.23", "C 2.01 1.81 -0.96", "H 1.57 2.68 -0.48", "H -1.01 -2.18 0.36", "H 0.65 -1.69 -2.41", "H 1.87 -0.67 -3.19", "H 2.76 1.39 -0.29", "H 2.22 -1.43 -1.64", "H 2.52 2.17 -1.86", "H -5.13 0.00 0.62", "Si -0.73 2.40 -3.34", "H -5.22 1.27 -0.62", "H 3.92 0.44 -2.44", "H -1.55 -3.59 1.30", "C -1.55 -3.14 0.31", "O 0.15 3.70 -2.84"]}, "run_times": ["the ground state of a slab in VASP, in PBEsol and then r²SCAN and then HSE06, with its answer to a field (144 atoms): 927 s on 16 vCPUs (Intel Xeon).", "a core hole of a slab in VASP, in PBEsol and then r²SCAN and then HSE06, 5 runs (144 atoms): 494 to 1,645 s each on 16 vCPUs (AMD EPYC, Intel Xeon)."]}